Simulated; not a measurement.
{"formula": "NaTl3(SeO4)2", "space_group": "P-3m1", "property": "band gap", "method": {"name": "HSE06, without phonons or spin–orbit coupling, but for the values that name the coupling", "program": "dft", "known_error": "In our tests on 56 compounds of Tl, Pb or Bi, HSE06 without spin–orbit coupling missed the measured gap by 0.5 eV on average, and was usually too wide."}, "notes": ["The change that spin–orbit coupling makes to the gap is from HSE06 made self-consistent with it.", "In our tests on 16 gaps under 4 eV, HSE06 with the coupling was 0.2 eV narrower than measured on average, and it can be 1 eV narrower in an ionic crystal."], "structure": {"cell": {"a": 5.971, "c": 7.721}, "sites": [["Na", "1a", 0, 0, 0], ["Tl", "1b", 0, 0, 0.5], ["Tl", "2d", "1/3", "2/3", 0.1763], ["Se", "2d", "1/3", "2/3", 0.727], ["O", "2d", "1/3", "2/3", 0.5152], ["O", "6i", 0.1832, 0.8168, 0.802]], "relaxed_in": "r²SCAN", "starting_structure": "a calculated one, made by putting other elements into a structure from the Materials Project or the Crystallography Open Database and relaxing it with the learned potential PET-OMat"}, "values": {"band_gap_eV": 4.54, "gap_type": "indirect, but nearly direct", "valence_top_at": "H", "conduction_bottom_at": "L", "least_direct_gap_eV": 4.57, "least_direct_gap_at": "L", "band_gap_with_spin_orbit_eV": 4.38, "gap_type_with_spin_orbit": "indirect", "least_direct_gap_with_spin_orbit_eV": 4.41}, "ground_state": {"method": "r²SCAN", "program": "dft", "energy_above_hull_meV_per_atom": 4, "band_gap_eV": 3.84, "band_gap_with_spin_orbit_eV": 3.68, "magnetic_order": "none"}, "run_times": {"this_property": ["HSE06 single point with band energies, 2 runs (14 atoms): 13 s (18 k-points, bands at 1 k-point) and 35 s (36 k-points, bands at 3 k-points) on 16 vCPUs (Intel Xeon).", "HSE06+SOC single point with band energies (14 atoms, 18 k-points, bands at 1 k-point): 89 s on 16 vCPUs (Intel Xeon).", "Together these used 37 vCPU-minutes."]}}